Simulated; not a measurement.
{"formula": "Cs6SCl2", "space_group": "Pnnm", "property": "band gap", "method": {"name": "HSE06, without phonons or spin–orbit coupling", "program": "dft", "known_error": "In our tests HSE06 closed several narrow gaps, of up to 0.3 eV, and an optical one of 0.75 eV. A zero can also be false where the real crystal has a lower symmetry."}, "notes": ["The calculation keeps the crystal's symmetry, so it could miss a gap that needs orbitals or charges to order, or atoms to pair."], "caution": "The crystal's structure or ground state is in some doubt; see the notes after the results.", "values": {"band_gap_eV": 0.0}, "structure": {"cell": {"a": 8.709, "b": 8.573, "c": 14.272}, "sites": [["Cs", "4g", 0.2018, 0.3335, 0], ["Cs", "8h", 0.2255, 0.8367, 0.1651], ["S", "2a", 0, 0, 0], ["Cl", "4f", 0, 0.5, 0.1847]], "relaxed_in": "r²SCAN+rVV10", "starting_structure": "a calculated one from the Alexandria database"}, "ground_state": {"method": "r²SCAN+rVV10", "program": "dft", "energy_above_hull_meV_per_atom": 83, "band_gap_eV": 0.0, "magnetic_order": "none"}, "notes_on_the_results": {"notes": ["The bands touch, cross or nearly do, so any gap is under 0.05 eV.", "The band edges aren't followed once the gap has closed, so how far the bands overlap or have crossed is unknown.", "The remaining notes are on the crystal's structure and ground state.", "The ground state's bands, in r²SCAN+rVV10, touch or overlap only slightly, and that functional can close a real gap."]}, "run_times": {"this_property": ["HSE06 single point with band energies (18 atoms, 4 k-points, bands at 7 k-points): 28 s on 32 vCPUs (AMD EPYC)."]}}